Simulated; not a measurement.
{"material": "amorphous Al₁O₀.₃₃N₀.₇₈ on 4H-SiC", "family": "amorphous insulators on GaN and silicon carbide", "design": {"channel": "4H-SiC", "host": "Al", "guest": null, "share": 0.4, "nitrogen": 0.7}, "what": "one periodic stack of amorphous Al₁O₀.₃₃N₀.₇₈ and 4H-SiC(0001), with two interfaces", "formula": "Al63C120H24N55O24Si120", "method": "Quenched from the melt with the learned potential PET-MAD, and partly relaxed in r²SCAN with the channel's inner planes held. The barriers use this stack's line-up, HSE06 edges for the channel, and dielectric-dependent PBE0 edges for the vibrating glass. The channel is two mirrored halves, whose backs are capped with hydrogen and face each other across a gap.", "check_against_measurements": {"summary": "Barriers for holes were compared with 18 photoemission values from three groups, mostly of simple oxides on GaN. A change of insulator within one group's values was 0.63 eV off, against 1.03 eV for predicting no change, but among the metal oxides alone it was hardly better than predicting no change. Barriers for electrons failed the same check (1.6 eV off, no better than no change), and oxynitrides, the interface's own dipole and the other properties are unchecked.", "properties": {"barrier for holes": {"bar": "missed, with an error in a change of 0.63 eV, where 0.5 was allowed and predicting no change gives 1.03", "least_change_taken_as_resolved": "0.65 eV"}}, "failed": {"barrier for electrons": "an error in a change of 1.63 eV, against a bar of 0.50 and 1.60 for predicting no change"}}, "known_limit": "Against 12 measured cases on GaN and SiC, ten of this method's conduction edges were within about 0.8 eV, as often high as low. MgO's was about 3 eV too low, and that of an oxide of Al and Ti 1.5 eV too high. So a change in the barrier for electrons between insulators was no better than predicting none.", "caveats": ["By our own rule, a cell is partly crystallised if its cations' strongest Bragg peak is over half a perfect crystal's. Glassy ones have 0.15 to 0.4 of it, and some lie between.", "The hybrid's gaps of these glasses can miss those of real films by about 2 eV either way. Silica's is 9.9 eV against a measured 8.9 (Afanas'ev and Stesmans, 2000), and MgO's barriers on GaN are 2.3 eV for holes and 0.1 for electrons, against a measured 1.2 and 2.8 (Supardan and colleagues, 2019)."], "quench_ps": 13.8, "partly_crystallised": false, "strongest_bragg_peak_of_the_cations": 0.373, "barriers_ev": {"electrons": 0.526, "holes": 0.7}, "r2scan_gap_at_one_k_point_ev": 1.942, "largest_force_left_ev_angstrom": 0.136, "structure_from_learned_potential": {"lattice_angstrom": [[9.228, 5.328, 0.0], [-9.228, 5.328, 0.0], [0.0, 0.0, 45.18]], "sites_fractional": [["Si", 0.9959, 0.4893, 0.6075], ["Si", 0.158, 0.8216, 0.6064], ["Si", 0.9969, 0.9948, 0.6054], ["Si", 0.1611, 0.3217, 0.6068], ["Si", 0.3275, 0.6552, 0.6077], ["Si", 0.3285, 0.1552, 0.6062], ["Si", 0.497, 0.4947, 0.6064], ["Si", 0.6591, 0.8252, 0.609], ["Si", 0.49, 0.9892, 0.6067], ["Si", 0.6629, 0.3263, 0.61], ["Si", 0.8313, 0.6635, 0.6072], ["Si", 0.8284, 0.1573, 0.6089], ["C", 0.1614, 0.6561, 0.5929], ["C", 0.3261, 0.9897, 0.5917], ["C", 0.1636, 0.159, 0.5918], ["C", 0.3298, 0.4917, 0.5928], ["C", 0.4948, 0.8243, 0.5932], ["C", 0.4986, 0.3279, 0.5938], ["C", 0.6638, 0.6619, 0.5937], ["C", 0.8272, 0.9921, 0.5936], ["C", 0.6625, 0.161, 0.5943], ["C", 0.8298, 0.4941, 0.5949], ["C", 0.9946, 0.8272, 0.5923], ["C", 0.9943, 0.3242, 0.5932], ["Si", 0.166, 0.6648, 0.5511], ["Si", 0.332, 0.9982, 0.5507], ["Si", 0.1662, 0.1655, 0.5506], ["Si", 0.3327, 0.4988, 0.551], ["Si", 0.4992, 0.8318, 0.5513], ["Si", 0.5002, 0.3324, 0.5513], ["Si", 0.6662, 0.6664, 0.5512], ["Si", 0.8316, 0.9988, 0.5513], ["Si", 0.6662, 0.1662, 0.5518], ["Si", 0.8325, 0.4987, 0.5517], ["Si", 0.9992, 0.8324, 0.5506], ["Si", 0.9987, 0.3317, 0.5513], ["C", 0.1667, 0.5, 0.537], ["C", 0.3333, 0.8333, 0.537], ["C", 0.1667, 1.0, 0.537], ["C", 0.3333, 0.3333, 0.537], ["C", 0.5, 0.6667, 0.537], ["C", 0.5, 0.1667, 0.537], ["C", 0.6667, 0.5, 0.537], ["C", 0.8333, 0.8333, 0.537], ["C", 0.6667, 1.0, 0.537], ["C", 0.8333, 0.3333, 0.537], ["C", 0.0, 0.6667, 0.537], ["C", 0.0, 0.1667, 0.537], ["Si", 0.1667, 0.5, 0.4951], ["Si", 0.3333, 0.8333, 0.4951], ["Si", 0.1667, 1.0, 0.4951], ["Si", 0.3333, 0.3333, 0.4951], ["Si", 0.5, 0.6667, 0.4951], ["Si", 0.5, 0.1667, 0.4951], ["Si", 0.6667, 0.5, 0.4951], ["Si", 0.8333, 0.8333, 0.4951], ["Si", 0.6667, 1.0, 0.4951], ["Si", 0.8333, 0.3333, 0.4951], ["Si", 0.0, 0.6667, 0.4951], ["Si", 0.0, 0.1667, 0.4951], ["C", 0.1667, 0.6667, 0.4811], ["C", 0.3333, 0.0, 0.4811], ["C", 0.1667, 0.1667, 0.4811], ["C", 0.3333, 0.5, 0.4811], ["C", 0.5, 0.8333, 0.4811], ["C", 0.5, 0.3333, 0.4811], ["C", 0.6667, 0.6667, 0.4811], ["C", 0.8333, 0.0, 0.4811], ["C", 0.6667, 0.1667, 0.4811], ["C", 0.8333, 0.5, 0.4811], ["C", 0.0, 0.8333, 0.4811], ["C", 0.0, 0.3333, 0.4811], ["Si", 0.1667, 0.6667, 0.4394], ["Si", 0.3333, 0.0, 0.4394], ["Si", 0.1667, 0.1667, 0.4394], ["Si", 0.3333, 0.5, 0.4394], ["Si", 0.5, 0.8333, 0.4394], ["Si", 0.5, 0.3333, 0.4394], ["Si", 0.6667, 0.6667, 0.4394], ["Si", 0.8333, 0.0, 0.4394], ["Si", 0.6667, 0.1667, 0.4394], ["Si", 0.8333, 0.5, 0.4394], ["Si", 0.0, 0.8333, 0.4394], ["Si", 0.0, 0.3333, 0.4394], ["C", 1.0, 0.5, 0.4256], ["C", 0.1667, 0.8333, 0.4256], ["C", 0.0, 0.0, 0.4256], ["C", 0.1667, 0.3333, 0.4256], ["C", 0.3333, 0.6667, 0.4256], ["C", 0.3333, 0.1667, 0.4256], ["C", 0.5, 0.5, 0.4256], ["C", 0.6667, 0.8333, 0.4256], ["C", 0.5, 1.0, 0.4256], ["C", 0.6667, 0.3333, 0.4256], ["C", 0.8333, 0.6667, 0.4256], ["C", 0.8333, 0.1667, 0.4256], ["Si", 1.0, 0.5, 0.3836], ["Si", 0.1667, 0.8333, 0.3836], ["Si", 0.0, 0.0, 0.3836], ["Si", 0.1667, 0.3333, 0.3836], ["Si", 0.3333, 0.6667, 0.3836], ["Si", 0.3333, 0.1667, 0.3836], ["Si", 0.5, 0.5, 0.3836], ["Si", 0.6667, 0.8333, 0.3836], ["Si", 0.5, 1.0, 0.3836], ["Si", 0.6667, 0.3333, 0.3836], ["Si", 0.8333, 0.6667, 0.3836], ["Si", 0.8333, 0.1667, 0.3836], ["C", 0.1667, 0.6667, 0.3697], ["C", 0.3333, 0.0, 0.3697], ["C", 0.1667, 0.1667, 0.3697], ["C", 0.3333, 0.5, 0.3697], ["C", 0.5, 0.8333, 0.3697], ["C", 0.5, 0.3333, 0.3697], ["C", 0.6667, 0.6667, 0.3697], ["C", 0.8333, 0.0, 0.3697], ["C", 0.6667, 0.1667, 0.3697], ["C", 0.8333, 0.5, 0.3697], ["C", 0.0, 0.8333, 0.3697], ["C", 0.0, 0.3333, 0.3697], ["H", 0.1667, 0.6667, 0.346], ["H", 0.3333, 0.0, 0.346], ["H", 0.1667, 0.1667, 0.346], ["H", 0.3333, 0.5, 0.346], ["H", 0.5, 0.8333, 0.346], ["H", 0.5, 0.3333, 0.346], ["H", 0.6667, 0.6667, 0.346], ["H", 0.8333, 0.0, 0.346], ["H", 0.6667, 0.1667, 0.346], ["H", 0.8333, 0.5, 0.346], ["H", 0.0, 0.8333, 0.346], ["H", 0.0, 0.3333, 0.346], ["Si", 0.0107, 0.5139, 0.0012], ["Si", 0.1721, 0.8462, 0.9996], ["Si", 0.0063, 0.0155, 1.0], ["Si", 0.177, 0.3474, 0.0008], ["Si", 0.3427, 0.6809, 0.9998], ["Si", 0.3399, 0.1758, 0.0009], ["Si", 0.5091, 0.511, 1.0], ["Si", 0.6743, 0.8471, 0.9997], ["Si", 0.5041, 0.0088, 0.999], ["Si", 0.6746, 0.3439, 0.0021], ["Si", 0.8422, 0.6825, 0.0002], ["Si", 0.839, 0.1836, 0.9986], ["C", 0.1745, 0.6793, 0.0138], ["C", 0.3376, 0.0087, 0.0143], ["C", 0.173, 0.1783, 0.0141], ["C", 0.342, 0.512, 0.0138], ["C", 0.5072, 0.8436, 0.0141], ["C", 0.5065, 0.3433, 0.0142], ["C", 0.6738, 0.6775, 0.0136], ["C", 0.8394, 0.014, 0.0134], ["C", 0.671, 0.1758, 0.0141], ["C", 0.842, 0.513, 0.0137], ["C", 0.0061, 0.8463, 0.0138], ["C", 0.0084, 0.3455, 0.0137], ["Si", 0.1683, 0.669, 0.0558], ["Si", 0.334, 0.0011, 0.0558], ["Si", 0.1673, 0.1682, 0.0559], ["Si", 0.3349, 0.5021, 0.0558], ["Si", 0.5012, 0.835, 0.0556], ["Si", 0.5008, 0.3346, 0.056], ["Si", 0.6677, 0.6685, 0.0557], ["Si", 0.834, 0.0025, 0.0554], ["Si", 0.6671, 0.1674, 0.0557], ["Si", 0.8348, 0.5024, 0.056], ["Si", 0.001, 0.8356, 0.0558], ["Si", 0.0012, 0.3349, 0.0558], ["C", 0.1667, 0.5, 0.0695], ["C", 0.3333, 0.8333, 0.0695], ["C", 0.1667, 1.0, 0.0695], ["C", 0.3333, 0.3333, 0.0695], ["C", 0.5, 0.6667, 0.0695], ["C", 0.5, 0.1667, 0.0695], ["C", 0.6667, 0.5, 0.0695], ["C", 0.8333, 0.8333, 0.0695], ["C", 0.6667, 1.0, 0.0695], ["C", 0.8333, 0.3333, 0.0695], ["C", 0.0, 0.6667, 0.0695], ["C", 0.0, 0.1667, 0.0695], ["Si", 0.1667, 0.5, 0.1115], ["Si", 0.3333, 0.8333, 0.1115], ["Si", 0.1667, 1.0, 0.1115], ["Si", 0.3333, 0.3333, 0.1115], ["Si", 0.5, 0.6667, 0.1115], ["Si", 0.5, 0.1667, 0.1115], ["Si", 0.6667, 0.5, 0.1115], ["Si", 0.8333, 0.8333, 0.1115], ["Si", 0.6667, 1.0, 0.1115], ["Si", 0.8333, 0.3333, 0.1115], ["Si", 0.0, 0.6667, 0.1115], ["Si", 0.0, 0.1667, 0.1115], ["C", 0.1667, 0.6667, 0.1254], ["C", 0.3333, 0.0, 0.1254], ["C", 0.1667, 0.1667, 0.1254], ["C", 0.3333, 0.5, 0.1254], ["C", 0.5, 0.8333, 0.1254], ["C", 0.5, 0.3333, 0.1254], ["C", 0.6667, 0.6667, 0.1254], ["C", 0.8333, 0.0, 0.1254], ["C", 0.6667, 0.1667, 0.1254], ["C", 0.8333, 0.5, 0.1254], ["C", 0.0, 0.8333, 0.1254], ["C", 0.0, 0.3333, 0.1254], ["Si", 0.1667, 0.6667, 0.1672], ["Si", 0.3333, 0.0, 0.1672], ["Si", 0.1667, 0.1667, 0.1672], ["Si", 0.3333, 0.5, 0.1672], ["Si", 0.5, 0.8333, 0.1672], ["Si", 0.5, 0.3333, 0.1672], ["Si", 0.6667, 0.6667, 0.1672], ["Si", 0.8333, 0.0, 0.1672], ["Si", 0.6667, 0.1667, 0.1672], ["Si", 0.8333, 0.5, 0.1672], ["Si", 0.0, 0.8333, 0.1672], ["Si", 0.0, 0.3333, 0.1672], ["C", 1.0, 0.5, 0.181], ["C", 0.1667, 0.8333, 0.181], ["C", 0.0, 0.0, 0.181], ["C", 0.1667, 0.3333, 0.181], ["C", 0.3333, 0.6667, 0.181], ["C", 0.3333, 0.1667, 0.181], ["C", 0.5, 0.5, 0.181], ["C", 0.6667, 0.8333, 0.181], ["C", 0.5, 1.0, 0.181], ["C", 0.6667, 0.3333, 0.181], ["C", 0.8333, 0.6667, 0.181], ["C", 0.8333, 0.1667, 0.181], ["Si", 1.0, 0.5, 0.2229], ["Si", 0.1667, 0.8333, 0.2229], ["Si", 0.0, 0.0, 0.2229], ["Si", 0.1667, 0.3333, 0.2229], ["Si", 0.3333, 0.6667, 0.2229], ["Si", 0.3333, 0.1667, 0.2229], ["Si", 0.5, 0.5, 0.2229], ["Si", 0.6667, 0.8333, 0.2229], ["Si", 0.5, 1.0, 0.2229], ["Si", 0.6667, 0.3333, 0.2229], ["Si", 0.8333, 0.6667, 0.2229], ["Si", 0.8333, 0.1667, 0.2229], ["C", 0.1667, 0.6667, 0.2369], ["C", 0.3333, 0.0, 0.2369], ["C", 0.1667, 0.1667, 0.2369], ["C", 0.3333, 0.5, 0.2369], ["C", 0.5, 0.8333, 0.2369], ["C", 0.5, 0.3333, 0.2369], ["C", 0.6667, 0.6667, 0.2369], ["C", 0.8333, 0.0, 0.2369], ["C", 0.6667, 0.1667, 0.2369], ["C", 0.8333, 0.5, 0.2369], ["C", 0.0, 0.8333, 0.2369], ["C", 0.0, 0.3333, 0.2369], ["H", 0.1667, 0.6667, 0.2606], ["H", 0.3333, 0.0, 0.2606], ["H", 0.1667, 0.1667, 0.2606], ["H", 0.3333, 0.5, 0.2606], ["H", 0.5, 0.8333, 0.2606], ["H", 0.5, 0.3333, 0.2606], ["H", 0.6667, 0.6667, 0.2606], ["H", 0.8333, 0.0, 0.2606], ["H", 0.6667, 0.1667, 0.2606], ["H", 0.8333, 0.5, 0.2606], ["H", 0.0, 0.8333, 0.2606], ["H", 0.0, 0.3333, 0.2606], ["Al", 0.5111, 0.3608, 0.8457], ["Al", 0.1665, 0.0109, 0.7263], ["N", 0.176, 0.695, 0.9052], ["N", 0.6541, 0.8194, 0.6486], ["Al", 0.5549, 0.7084, 0.8896], ["O", 0.8222, 0.6598, 0.8079], ["Al", 0.683, 0.6877, 0.9441], ["Al", 0.0369, 0.5099, 0.7907], ["Al", 0.8214, 0.4631, 0.6762], ["N", 0.1411, 0.8046, 0.6438], ["N", 0.0524, 0.0567, 0.7496], ["O", 0.755, 0.9501, 0.8532], ["N", 0.3293, 0.1488, 0.644], ["N", 0.3217, 0.6418, 0.6464], ["Al", 0.7015, 0.685, 0.6695], ["Al", 0.3698, 0.5489, 0.8255], ["Al", 0.4759, 0.3214, 0.6604], ["N", 0.0126, 0.0296, 0.9607], ["N", 0.4905, 0.9976, 0.962], ["Al", 0.3492, 0.0181, 0.9447], ["Al", 0.0516, 0.7842, 0.8295], ["N", 0.2699, 0.2454, 0.7944], ["N", 0.8865, 0.3863, 0.8197], ["O", 0.9365, 0.1559, 0.8012], ["Al", 0.1644, 0.0469, 0.7826], ["Al", 0.7941, 0.5014, 0.8282], ["Al", 0.7307, 0.5559, 0.7328], ["Al", 0.7984, 0.6044, 0.8873], ["Al", 0.4478, 0.0707, 0.7606], ["N", 0.1248, 0.46, 0.8703], ["N", 0.3705, 0.1658, 0.8519], ["Al", 0.7355, 0.155, 0.7228], ["Al", 0.9349, 0.126, 0.7629], ["O", 0.3208, 0.0163, 0.7928], ["Al", 0.4591, 0.8743, 0.7163], ["Al", 0.0143, 0.5389, 0.8851], ["N", 0.8537, 0.4569, 0.9103], ["N", 0.7943, 0.7289, 0.7533], ["N", 0.3448, 0.1814, 0.9625], ["N", 0.1596, 0.9858, 0.6875], ["Al", 0.1564, 0.6524, 0.6646], ["N", 0.1634, 0.4604, 0.6942], ["N", 0.6086, 0.3402, 0.8095], ["Al", 0.8492, 0.3707, 0.9454], ["N", 0.8459, 0.2032, 0.961], ["N", 0.97, 0.6765, 0.8649], ["Al", 0.8439, 0.0408, 0.9462], ["N", 0.5951, 0.0361, 0.6978], ["O", 0.9942, 0.479, 0.6454], ["O", 0.2989, 0.9928, 0.9071], ["Al", 0.9933, 0.3078, 0.6688], ["Al", 0.6315, 0.9664, 0.7697], ["Al", 0.3021, 0.5734, 0.7235], ["Al", 0.036, 0.3437, 0.8357], ["O", 0.6862, 0.3597, 0.9653], ["Al", 0.3571, 0.169, 0.8927], ["Al", 0.5868, 0.875, 0.832], ["O", 0.2246, 0.8782, 0.8497], ["Al", 0.9893, 0.4804, 0.724], ["Al", 0.2367, 0.7804, 0.7695], ["N", 0.4336, 0.8881, 0.7572], ["Al", 0.3751, 0.0214, 0.8309], ["N", 0.1546, 0.3089, 0.6443], ["Al", 0.188, 0.1933, 0.9463], ["N", 0.4463, 0.7105, 0.8517], ["N", 0.3019, 0.8181, 0.691], ["N", 0.5186, 0.5139, 0.9608], ["N", 0.0537, 0.1563, 0.852], ["Al", 0.6877, 0.3192, 0.8893], ["O", 0.6949, 0.531, 0.6935], ["Al", 0.6931, 0.7081, 0.7889], ["N", 0.8454, 0.844, 0.6907], ["Al", 0.4092, 0.3291, 0.727], ["N", 0.6511, 0.1639, 0.7624], ["N", 0.3615, 0.4057, 0.8502], ["O", 0.0319, 0.3091, 0.7509], ["N", 0.5722, 0.4031, 0.751], ["Al", 0.1377, 0.2992, 0.7173], ["N", 0.6861, 0.4557, 0.8626], ["N", 0.8733, 0.5053, 0.7559], ["N", 0.6792, 0.8682, 0.7985], ["O", 0.0299, 0.9073, 0.905], ["Al", 0.9493, 0.7029, 0.7704], ["O", 0.8776, 0.0664, 0.9078], ["O", 0.2043, 0.3568, 0.9632], ["Al", 0.5203, 0.8632, 0.943], ["N", 0.4786, 0.9796, 0.6445], ["Al", 0.8414, 0.9852, 0.6645], ["N", 0.5661, 0.8776, 0.9045], ["Al", 0.2375, 0.2186, 0.8352], ["O", 0.5118, 0.5569, 0.7995], ["Al", 0.1982, 0.3591, 0.7761], ["Al", 0.9072, 0.0166, 0.8261], ["Al", 0.0328, 0.0788, 0.89], ["Al", 0.851, 0.8947, 0.7299], ["Al", 0.1752, 0.6829, 0.9452], ["Al", 0.473, 0.3801, 0.7861], ["Al", 0.5239, 0.3423, 0.9464], ["O", 0.3504, 0.1374, 0.7386], ["Al", 0.149, 0.8386, 0.8869], ["Al", 0.356, 0.5258, 0.945], ["N", 0.6821, 0.8546, 0.961], ["N", 0.2107, 0.2193, 0.9063], ["Al", 0.7184, 0.0323, 0.8851], ["O", 0.0185, 0.1644, 0.6907], ["N", 0.3453, 0.3231, 0.6889], ["O", 0.8324, 0.6722, 0.6446], ["N", 0.3713, 0.5577, 0.9059], ["Al", 0.6989, 0.2184, 0.83], ["O", 0.5449, 0.0223, 0.8249], ["O", 0.0345, 0.9417, 0.8135], ["Al", 0.0115, 0.8661, 0.9439], ["O", 0.4991, 0.4938, 0.6446], ["Al", 0.2995, 0.963, 0.6636], ["O", 0.9958, 0.9962, 0.6426], ["O", 0.8496, 0.7104, 0.9625], ["N", 0.341, 0.6803, 0.9611], ["N", 0.6565, 0.3216, 0.6506], ["N", 0.8249, 0.1486, 0.6481], ["O", 0.4691, 0.7128, 0.7065], ["Al", 0.0004, 0.8183, 0.6705], ["Al", 0.1738, 0.1524, 0.6661], ["N", 0.3069, 0.4153, 0.7424], ["O", 0.015, 0.5219, 0.9639], ["Al", 0.4748, 0.8142, 0.6633], ["Al", 0.2992, 0.4634, 0.6648], ["N", 0.1731, 0.6166, 0.7441], ["N", 0.7024, 0.6828, 0.9052], ["N", 0.8531, 0.3267, 0.7003], ["N", 0.165, 0.8459, 0.9605], ["Al", 0.2946, 0.6494, 0.8815], ["Al", 0.6987, 0.3495, 0.7706], ["Al", 0.6465, 0.1339, 0.6626], ["N", 0.7744, 0.0139, 0.7412], ["Al", 0.2523, 0.3899, 0.8838], ["N", 0.1256, 0.8481, 0.7488], ["N", 0.5266, 0.2745, 0.9114], ["N", 0.1806, 0.465, 0.8064], ["Al", 0.1484, 0.7515, 0.7166], ["N", 0.9955, 0.6299, 0.693], ["N", 0.7195, 0.1903, 0.8696], ["N", 0.0909, 0.6995, 0.7985]]}, "structure_after_r2scan": {"lattice_angstrom": [[9.228, 5.328, 0.0], [-9.228, 5.328, 0.0], [0.0, 0.0, 45.18]], "sites_fractional": [["Si", 0.9948, 0.4888, 0.607], ["Si", 0.1563, 0.823, 0.6059], ["Si", 0.9935, 0.9934, 0.6045], ["Si", 0.1603, 0.3228, 0.6076], ["Si", 0.3257, 0.655, 0.6089], ["Si", 0.3283, 0.1574, 0.6062], ["Si", 0.5007, 0.4973, 0.606], ["Si", 0.6594, 0.8258, 0.6076], ["Si", 0.4881, 0.9924, 0.6062], ["Si", 0.6614, 0.3253, 0.609], ["Si", 0.8306, 0.6635, 0.6059], ["Si", 0.8258, 0.1562, 0.6076], ["C", 0.1612, 0.657, 0.5932], ["C", 0.3243, 0.9912, 0.5915], ["C", 0.162, 0.1597, 0.5923], ["C", 0.33, 0.4925, 0.5938], ["C", 0.4925, 0.825, 0.5936], ["C", 0.4977, 0.3286, 0.5932], ["C", 0.6642, 0.6629, 0.5924], ["C", 0.8263, 0.9924, 0.5925], ["C", 0.661, 0.1607, 0.5934], ["C", 0.8291, 0.4939, 0.5944], ["C", 0.9939, 0.8277, 0.5915], ["C", 0.9941, 0.3244, 0.593], ["Si", 0.1663, 0.6649, 0.5513], ["Si", 0.3316, 0.9984, 0.5506], ["Si", 0.166, 0.1657, 0.5508], ["Si", 0.3327, 0.4989, 0.5515], ["Si", 0.4983, 0.8315, 0.5515], ["Si", 0.5, 0.3325, 0.5512], ["Si", 0.6664, 0.6665, 0.5508], ["Si", 0.8316, 0.9987, 0.5509], ["Si", 0.6658, 0.1661, 0.5514], ["Si", 0.8323, 0.4985, 0.5515], ["Si", 0.9991, 0.8325, 0.5503], ["Si", 0.9989, 0.3316, 0.5512], ["C", 0.1667, 0.5, 0.537], ["C", 0.3333, 0.8333, 0.537], ["C", 0.1667, 1.0, 0.537], ["C", 0.3333, 0.3333, 0.537], ["C", 0.5, 0.6667, 0.537], ["C", 0.5, 0.1667, 0.537], ["C", 0.6667, 0.5, 0.537], ["C", 0.8333, 0.8333, 0.537], ["C", 0.6667, 1.0, 0.537], ["C", 0.8333, 0.3333, 0.537], ["C", 0.0, 0.6667, 0.537], ["C", 0.0, 0.1667, 0.537], ["Si", 0.1667, 0.5, 0.4951], ["Si", 0.3333, 0.8333, 0.4951], ["Si", 0.1667, 1.0, 0.4951], ["Si", 0.3333, 0.3333, 0.4951], ["Si", 0.5, 0.6667, 0.4951], ["Si", 0.5, 0.1667, 0.4951], ["Si", 0.6667, 0.5, 0.4951], ["Si", 0.8333, 0.8333, 0.4951], ["Si", 0.6667, 1.0, 0.4951], ["Si", 0.8333, 0.3333, 0.4951], ["Si", 0.0, 0.6667, 0.4951], ["Si", 0.0, 0.1667, 0.4951], ["C", 0.1667, 0.6667, 0.4811], ["C", 0.3333, 0.0, 0.4811], ["C", 0.1667, 0.1667, 0.4811], ["C", 0.3333, 0.5, 0.4811], ["C", 0.5, 0.8333, 0.4811], ["C", 0.5, 0.3333, 0.4811], ["C", 0.6667, 0.6667, 0.4811], ["C", 0.8333, 0.0, 0.4811], ["C", 0.6667, 0.1667, 0.4811], ["C", 0.8333, 0.5, 0.4811], ["C", 0.0, 0.8333, 0.4811], ["C", 0.0, 0.3333, 0.4811], ["Si", 0.1667, 0.6667, 0.4394], ["Si", 0.3333, 0.0, 0.4394], ["Si", 0.1667, 0.1667, 0.4394], ["Si", 0.3333, 0.5, 0.4394], ["Si", 0.5, 0.8333, 0.4394], ["Si", 0.5, 0.3333, 0.4394], ["Si", 0.6667, 0.6667, 0.4394], ["Si", 0.8333, 0.0, 0.4394], ["Si", 0.6667, 0.1667, 0.4394], ["Si", 0.8333, 0.5, 0.4394], ["Si", 0.0, 0.8333, 0.4394], ["Si", 0.0, 0.3333, 0.4394], ["C", 1.0, 0.5, 0.4256], ["C", 0.1667, 0.8333, 0.4256], ["C", 0.0, 0.0, 0.4256], ["C", 0.1667, 0.3333, 0.4256], ["C", 0.3333, 0.6667, 0.4256], ["C", 0.3333, 0.1667, 0.4256], ["C", 0.5, 0.5, 0.4256], ["C", 0.6667, 0.8333, 0.4256], ["C", 0.5, 1.0, 0.4256], ["C", 0.6667, 0.3333, 0.4256], ["C", 0.8333, 0.6667, 0.4256], ["C", 0.8333, 0.1667, 0.4256], ["Si", 1.0, 0.5, 0.3836], ["Si", 0.1667, 0.8333, 0.3836], ["Si", 0.0, 0.0, 0.3836], ["Si", 0.1667, 0.3333, 0.3836], ["Si", 0.3333, 0.6667, 0.3836], ["Si", 0.3333, 0.1667, 0.3836], ["Si", 0.5, 0.5, 0.3836], ["Si", 0.6667, 0.8333, 0.3836], ["Si", 0.5, 1.0, 0.3836], ["Si", 0.6667, 0.3333, 0.3836], ["Si", 0.8333, 0.6667, 0.3836], ["Si", 0.8333, 0.1667, 0.3836], ["C", 0.1667, 0.6667, 0.3697], ["C", 0.3333, 0.0, 0.3697], ["C", 0.1667, 0.1667, 0.3697], ["C", 0.3333, 0.5, 0.3697], ["C", 0.5, 0.8333, 0.3697], ["C", 0.5, 0.3333, 0.3697], ["C", 0.6667, 0.6667, 0.3697], ["C", 0.8333, 0.0, 0.3697], ["C", 0.6667, 0.1667, 0.3697], ["C", 0.8333, 0.5, 0.3697], ["C", 0.0, 0.8333, 0.3697], ["C", 0.0, 0.3333, 0.3697], ["H", 0.1667, 0.6667, 0.346], ["H", 0.3333, 0.0, 0.346], ["H", 0.1667, 0.1667, 0.346], ["H", 0.3333, 0.5, 0.346], ["H", 0.5, 0.8333, 0.346], ["H", 0.5, 0.3333, 0.346], ["H", 0.6667, 0.6667, 0.346], ["H", 0.8333, 0.0, 0.346], ["H", 0.6667, 0.1667, 0.346], ["H", 0.8333, 0.5, 0.346], ["H", 0.0, 0.8333, 0.346], ["H", 0.0, 0.3333, 0.346], ["Si", 0.0074, 0.5078, 0.0008], ["Si", 0.1698, 0.8389, 0.999], ["Si", 0.0039, 0.0089, 0.0], ["Si", 0.1737, 0.341, 0.0007], ["Si", 0.3393, 0.6744, 0.9995], ["Si", 0.3383, 0.1696, 0.0005], ["Si", 0.5061, 0.5052, 0.9997], ["Si", 0.6716, 0.8406, 0.9994], ["Si", 0.5018, 0.0034, 0.9981], ["Si", 0.6717, 0.3389, 0.0019], ["Si", 0.8392, 0.6763, 0.0002], ["Si", 0.8366, 0.1777, 0.9983], ["C", 0.172, 0.673, 0.0138], ["C", 0.336, 0.0033, 0.0139], ["C", 0.1714, 0.173, 0.0139], ["C", 0.3394, 0.5066, 0.0136], ["C", 0.5049, 0.8387, 0.0137], ["C", 0.5043, 0.3386, 0.0141], ["C", 0.6711, 0.6721, 0.0135], ["C", 0.837, 0.0084, 0.0132], ["C", 0.6689, 0.1713, 0.0138], ["C", 0.8394, 0.508, 0.0136], ["C", 0.0038, 0.8408, 0.0138], ["C", 0.0059, 0.3402, 0.0136], ["Si", 0.1679, 0.668, 0.0557], ["Si", 0.3337, 0.0001, 0.0555], ["Si", 0.1671, 0.1673, 0.0558], ["Si", 0.3345, 0.5013, 0.0557], ["Si", 0.5008, 0.8343, 0.0554], ["Si", 0.5004, 0.3338, 0.0559], ["Si", 0.6672, 0.6675, 0.0556], ["Si", 0.8335, 0.0016, 0.0553], ["Si", 0.6665, 0.1665, 0.0555], ["Si", 0.8346, 0.5017, 0.0558], ["Si", 0.0007, 0.8347, 0.0557], ["Si", 0.0009, 0.3341, 0.0556], ["C", 0.1667, 0.5, 0.0695], ["C", 0.3333, 0.8333, 0.0695], ["C", 0.1667, 1.0, 0.0695], ["C", 0.3333, 0.3333, 0.0695], ["C", 0.5, 0.6667, 0.0695], ["C", 0.5, 0.1667, 0.0695], ["C", 0.6667, 0.5, 0.0695], ["C", 0.8333, 0.8333, 0.0695], ["C", 0.6667, 1.0, 0.0695], ["C", 0.8333, 0.3333, 0.0695], ["C", 0.0, 0.6667, 0.0695], ["C", 0.0, 0.1667, 0.0695], ["Si", 0.1667, 0.5, 0.1115], ["Si", 0.3333, 0.8333, 0.1115], ["Si", 0.1667, 1.0, 0.1115], ["Si", 0.3333, 0.3333, 0.1115], ["Si", 0.5, 0.6667, 0.1115], ["Si", 0.5, 0.1667, 0.1115], ["Si", 0.6667, 0.5, 0.1115], ["Si", 0.8333, 0.8333, 0.1115], ["Si", 0.6667, 1.0, 0.1115], ["Si", 0.8333, 0.3333, 0.1115], ["Si", 0.0, 0.6667, 0.1115], ["Si", 0.0, 0.1667, 0.1115], ["C", 0.1667, 0.6667, 0.1254], ["C", 0.3333, 0.0, 0.1254], ["C", 0.1667, 0.1667, 0.1254], ["C", 0.3333, 0.5, 0.1254], ["C", 0.5, 0.8333, 0.1254], ["C", 0.5, 0.3333, 0.1254], ["C", 0.6667, 0.6667, 0.1254], ["C", 0.8333, 0.0, 0.1254], ["C", 0.6667, 0.1667, 0.1254], ["C", 0.8333, 0.5, 0.1254], ["C", 0.0, 0.8333, 0.1254], ["C", 0.0, 0.3333, 0.1254], ["Si", 0.1667, 0.6667, 0.1672], ["Si", 0.3333, 0.0, 0.1672], ["Si", 0.1667, 0.1667, 0.1672], ["Si", 0.3333, 0.5, 0.1672], ["Si", 0.5, 0.8333, 0.1672], ["Si", 0.5, 0.3333, 0.1672], ["Si", 0.6667, 0.6667, 0.1672], ["Si", 0.8333, 0.0, 0.1672], ["Si", 0.6667, 0.1667, 0.1672], ["Si", 0.8333, 0.5, 0.1672], ["Si", 0.0, 0.8333, 0.1672], ["Si", 0.0, 0.3333, 0.1672], ["C", 1.0, 0.5, 0.181], ["C", 0.1667, 0.8333, 0.181], ["C", 0.0, 0.0, 0.181], ["C", 0.1667, 0.3333, 0.181], ["C", 0.3333, 0.6667, 0.181], ["C", 0.3333, 0.1667, 0.181], ["C", 0.5, 0.5, 0.181], ["C", 0.6667, 0.8333, 0.181], ["C", 0.5, 1.0, 0.181], ["C", 0.6667, 0.3333, 0.181], ["C", 0.8333, 0.6667, 0.181], ["C", 0.8333, 0.1667, 0.181], ["Si", 1.0, 0.5, 0.2229], ["Si", 0.1667, 0.8333, 0.2229], ["Si", 0.0, 0.0, 0.2229], ["Si", 0.1667, 0.3333, 0.2229], ["Si", 0.3333, 0.6667, 0.2229], ["Si", 0.3333, 0.1667, 0.2229], ["Si", 0.5, 0.5, 0.2229], ["Si", 0.6667, 0.8333, 0.2229], ["Si", 0.5, 1.0, 0.2229], ["Si", 0.6667, 0.3333, 0.2229], ["Si", 0.8333, 0.6667, 0.2229], ["Si", 0.8333, 0.1667, 0.2229], ["C", 0.1667, 0.6667, 0.2369], ["C", 0.3333, 0.0, 0.2369], ["C", 0.1667, 0.1667, 0.2369], ["C", 0.3333, 0.5, 0.2369], ["C", 0.5, 0.8333, 0.2369], ["C", 0.5, 0.3333, 0.2369], ["C", 0.6667, 0.6667, 0.2369], ["C", 0.8333, 0.0, 0.2369], ["C", 0.6667, 0.1667, 0.2369], ["C", 0.8333, 0.5, 0.2369], ["C", 0.0, 0.8333, 0.2369], ["C", 0.0, 0.3333, 0.2369], ["H", 0.1667, 0.6667, 0.2606], ["H", 0.3333, 0.0, 0.2606], ["H", 0.1667, 0.1667, 0.2606], ["H", 0.3333, 0.5, 0.2606], ["H", 0.5, 0.8333, 0.2606], ["H", 0.5, 0.3333, 0.2606], ["H", 0.6667, 0.6667, 0.2606], ["H", 0.8333, 0.0, 0.2606], ["H", 0.6667, 0.1667, 0.2606], ["H", 0.8333, 0.5, 0.2606], ["H", 0.0, 0.8333, 0.2606], ["H", 0.0, 0.3333, 0.2606], ["Al", 0.4899, 0.3336, 0.8441], ["Al", 0.14, 0.9888, 0.7251], ["N", 0.1599, 0.6714, 0.9052], ["N", 0.6541, 0.819, 0.6465], ["Al", 0.5334, 0.6798, 0.8894], ["O", 0.7832, 0.6209, 0.806], ["Al", 0.6781, 0.6784, 0.9435], ["Al", 0.0149, 0.4842, 0.7837], ["Al", 0.8044, 0.4502, 0.6758], ["N", 0.1352, 0.8095, 0.6433], ["N", 0.0245, 0.0397, 0.7475], ["O", 0.7323, 0.9167, 0.8518], ["N", 0.3327, 0.156, 0.6439], ["N", 0.3196, 0.6467, 0.6485], ["Al", 0.6904, 0.6727, 0.6664], ["Al", 0.3453, 0.5188, 0.8253], ["Al", 0.483, 0.3314, 0.6604], ["N", 0.0086, 0.0191, 0.9608], ["N", 0.4923, 0.9904, 0.9609], ["Al", 0.3905, 0.0495, 0.9388], ["Al", 0.0316, 0.7534, 0.8299], ["N", 0.2401, 0.2042, 0.7951], ["N", 0.8574, 0.3569, 0.8168], ["O", 0.9116, 0.1155, 0.8035], ["Al", 0.133, 0.0081, 0.7814], ["Al", 0.762, 0.4655, 0.8257], ["Al", 0.7048, 0.5294, 0.7318], ["Al", 0.7774, 0.5747, 0.8867], ["Al", 0.4176, 0.0413, 0.7591], ["N", 0.1012, 0.4342, 0.8701], ["N", 0.3582, 0.1401, 0.8515], ["Al", 0.7024, 0.1136, 0.7218], ["Al", 0.8946, 0.0881, 0.7656], ["O", 0.2927, 0.9784, 0.7922], ["Al", 0.4269, 0.8312, 0.7153], ["Al", 0.9962, 0.5182, 0.8861], ["N", 0.8326, 0.4322, 0.9098], ["N", 0.7654, 0.7019, 0.7521], ["N", 0.3452, 0.1774, 0.9622], ["N", 0.1514, 0.9942, 0.686], ["Al", 0.1445, 0.6578, 0.6643], ["N", 0.1214, 0.4212, 0.6981], ["N", 0.5796, 0.3073, 0.8077], ["Al", 0.8417, 0.3581, 0.9456], ["N", 0.8421, 0.193, 0.9605], ["N", 0.9517, 0.6531, 0.8654], ["Al", 0.8386, 0.029, 0.9466], ["N", 0.5849, 0.9804, 0.6936], ["O", 0.9962, 0.4776, 0.6444], ["O", 0.285, 0.9717, 0.9062], ["Al", 0.9819, 0.295, 0.6679], ["Al", 0.5917, 0.928, 0.7688], ["Al", 0.2585, 0.5285, 0.7283], ["Al", 0.0139, 0.3488, 0.8341], ["O", 0.6808, 0.3526, 0.9649], ["Al", 0.3386, 0.1462, 0.8916], ["Al", 0.5623, 0.8432, 0.8313], ["O", 0.2055, 0.8508, 0.8492], ["Al", 0.96, 0.4479, 0.7212], ["Al", 0.2087, 0.7613, 0.7708], ["N", 0.4001, 0.8588, 0.7555], ["Al", 0.3553, 0.993, 0.8303], ["N", 0.1517, 0.3105, 0.6454], ["Al", 0.1839, 0.1817, 0.9469], ["N", 0.4229, 0.6802, 0.8516], ["N", 0.2738, 0.8104, 0.693], ["N", 0.5136, 0.5069, 0.9602], ["N", 0.0411, 0.1, 0.8544], ["Al", 0.67, 0.2881, 0.8892], ["O", 0.6808, 0.516, 0.6918], ["Al", 0.6559, 0.6715, 0.7872], ["N", 0.8314, 0.8313, 0.6894], ["Al", 0.3797, 0.3072, 0.7264], ["N", 0.618, 0.1336, 0.7587], ["N", 0.3367, 0.3738, 0.8497], ["O", 0.9863, 0.275, 0.7545], ["N", 0.5431, 0.3782, 0.7497], ["Al", 0.0812, 0.2485, 0.7215], ["N", 0.6636, 0.4225, 0.862], ["N", 0.842, 0.477, 0.7536], ["N", 0.6267, 0.8215, 0.796], ["O", 0.0146, 0.8787, 0.9067], ["Al", 0.9141, 0.6736, 0.7712], ["O", 0.8617, 0.0385, 0.908], ["O", 0.1986, 0.3461, 0.9632], ["Al", 0.5126, 0.8478, 0.943], ["N", 0.4751, 0.9879, 0.644], ["Al", 0.8323, 0.9836, 0.6656], ["N", 0.5484, 0.8507, 0.9041], ["Al", 0.2165, 0.1835, 0.8361], ["O", 0.4778, 0.5179, 0.7985], ["Al", 0.1609, 0.312, 0.7788], ["Al", 0.8976, 0.9851, 0.8291], ["Al", 0.0188, 0.0446, 0.8923], ["Al", 0.8237, 0.8677, 0.7291], ["Al", 0.1704, 0.675, 0.9454], ["Al", 0.4414, 0.3434, 0.7852], ["Al", 0.5207, 0.3387, 0.946], ["O", 0.3229, 0.1128, 0.738], ["Al", 0.133, 0.8151, 0.8873], ["Al", 0.3467, 0.513, 0.9449], ["N", 0.6782, 0.8446, 0.9605], ["N", 0.198, 0.1973, 0.9067], ["Al", 0.704, 0.0024, 0.8846], ["O", 0.983, 0.1408, 0.6898], ["N", 0.3487, 0.3333, 0.6876], ["O", 0.8335, 0.6771, 0.643], ["N", 0.3499, 0.5297, 0.9054], ["Al", 0.6786, 0.1865, 0.83], ["O", 0.5247, 0.9949, 0.8239], ["O", 0.0019, 0.8989, 0.8113], ["Al", 0.011, 0.8531, 0.9457], ["O", 0.5253, 0.5062, 0.6434], ["Al", 0.2924, 0.9632, 0.6643], ["O", 0.9845, 0.9869, 0.6416], ["O", 0.8424, 0.6997, 0.9625], ["N", 0.3369, 0.6705, 0.9606], ["N", 0.6545, 0.3186, 0.6489], ["N", 0.8191, 0.1441, 0.6461], ["O", 0.4198, 0.6602, 0.7115], ["Al", 0.9929, 0.841, 0.6655], ["Al", 0.1846, 0.1655, 0.6659], ["N", 0.2587, 0.3646, 0.7438], ["O", 0.0086, 0.5102, 0.9634], ["Al", 0.4921, 0.8347, 0.6603], ["Al", 0.2808, 0.4648, 0.6702], ["N", 0.136, 0.585, 0.7465], ["N", 0.6809, 0.6533, 0.9045], ["N", 0.8082, 0.2893, 0.6981], ["N", 0.1567, 0.829, 0.9611], ["Al", 0.2754, 0.6237, 0.8816], ["Al", 0.6688, 0.3195, 0.7685], ["Al", 0.6512, 0.1366, 0.6636], ["N", 0.7423, 0.98, 0.7419], ["Al", 0.2299, 0.3617, 0.8836], ["N", 0.0944, 0.8268, 0.749], ["N", 0.5079, 0.2309, 0.9139], ["N", 0.1575, 0.4401, 0.8054], ["Al", 0.1175, 0.722, 0.7182], ["N", 0.9787, 0.5977, 0.693], ["N", 0.7035, 0.1607, 0.8693], ["N", 0.057, 0.6663, 0.7978]]}, "definitions": "The barrier for holes is the channel's valence edge less the insulator's, and that for electrons is the insulator's conduction edge less the channel's. By our own rule, the glass's valence edge passes over one filled level for every 20 anions, which in oxides usually puts it 0.2 to 0.7 eV under the highest, and with nitrogen can put it further. Its conduction edge passes over up to as many empty levels that are spread over fewer than ten atoms.", "run_times": ["r²SCAN and HSE06 on the channel's crystal (8 atoms): 8 s on 16 vCPUs (Intel Xeon).", "melt, quench and vibrations of the glass with PET-MAD, 6 runs (135 atoms): 2,981 to 3,969 s each on 4 vCPUs (AMD EPYC).", "r²SCAN relaxation of the glass in the DFT code, 6 runs (135 atoms): 101 to 313 s each on 16 vCPUs (AMD EPYC, Intel Xeon).", "levels of the glass in the DFT code, once with HSE06 and twice with dielectric-dependent PBE0, 6 runs (135 atoms): 125 to 267 s each on 16 vCPUs (AMD EPYC).", "melt and quench of the insulator on the channel with PET-MAD, 10 runs (310 atoms): 708 to 1,739 s each on 16 vCPUs (AMD EPYC, Intel Xeon).", "r²SCAN relaxation of the stack in the DFT code, 10 runs (406 atoms): 131 to 366 s each on 16 vCPUs (AMD EPYC, Intel Xeon)."]}